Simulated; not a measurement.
{"formula": "BaYZn2", "space_group": "P4/mmm", "property": "orbital make-up of the electronic states", "method": {"name": "r²SCAN, with Löwdin's projections of the states", "program": "our DFT code", "known_error": "In our tests on 61 crystals, our DFT code and VASP agreed within 0.05 eV on a centre and 1 point on a share nine times in ten, but another choice of orbitals often changes a share by 10 to 60% of itself, and typically moves a centre by 0.1 eV, or by 0.3 for an early metal's d and 0.7 for a metal's p."}, "notes": ["Our DFT code projects the states on free atoms' orbitals, made orthogonal by Löwdin's method, and our own script averages over energy, so counts and shares are approximate.", "A shell's centre is the mean energy of the middle 80% of its filled states, over all its element's atoms, and its marks are the means around their 10% and 90% points. Its count includes its share of the bonds, so a formally empty shell has one too.", "In our tests against measurement (in arXiv:1505.05245 and arXiv:2007.11150), r²SCAN put the d states of Zn and Cd 1.6 to 3.2 eV too high.", "Energies are from the Fermi level, and states are counted down to −17 eV. A shell may have gaps between its marks, so its centre is a mean and needn't be a level. Weight in a distant band can pull a mark far out, and the centre too.", "Densities of states are of both spins, and are converged to about 5%, except beside narrow peaks and in dips. Those at the Fermi level are averaged over about 0.1 eV, so beside a steep edge they take in its tail.", "The rest of the states lies in shells that aren't named, such as most elements' outer s, or in no orbital, as between the atoms. Most metals' empty p shells aren't projected on, so their neighbours' counts and shares take in part of that weight.", "The empty d shell of Ba is projected on for the shares, and not for the counts.", "The d shells of Ba and Y are wide enough to take in part of the neighbours' states, so their weight in the filled states and at the Fermi level can be too high.", "These states are calculated without spin–orbit coupling, which would split Ba 5p."], "structure": {"cell": {"a": 3.769, "c": 7.72}, "sites": [["Ba", "1a", 0, 0, 0], ["Y", "1b", 0, 0, 0.5], ["Zn", "2h", 0.5, 0.5, 0.31]], "relaxed_in": "r²SCAN", "starting_structure": "a calculated one from the Alexandria database"}, "values": {"filled_shells": {"Ba 5p": {"electrons_per_atom": 6.0, "centre_eV": -14.12, "lower_mark_eV": -14.6, "upper_mark_eV": -13.7}, "Y 4d": {"electrons_per_atom": 2.7, "centre_eV": -1.62, "lower_mark_eV": -4.8, "upper_mark_eV": -0.2}, "Zn 3d": {"electrons_per_atom": 10.0, "centre_eV": -7.18, "lower_mark_eV": -7.3, "upper_mark_eV": -7.0}}, "states_at_the_fermi_level_per_eV_per_atom": 0.69, "mean_states_per_eV_per_atom_in_ranges_from_the_fermi_level": {"−1.5 to 0 eV": 0.71, "−0.3 to 0 eV": 0.69, "0 to 0.3 eV": 0.72, "0 to 1.5 eV": 0.69}, "shares_at_the_fermi_level_percent": {"Y 4d": 40, "Ba 5d": 24, "Zn 3d": 1, "the rest": 35}, "states_at_the_fermi_level_per_eV_per_atom_of_its_element": {"Ba 5d": 0.67, "Y 4d": 1.11, "Zn 3d": 0.01}}, "ground_state": {"method": "r²SCAN", "program": "our DFT code", "energy_above_hull_meV_per_atom": 86, "magnetic_order": "none"}, "notes_on_the_results": {"notes": ["Within 1.5 eV of the Fermi level the density of states, per eV and atom and averaged over about 0.1 eV, is highest (1.24) at the upper end of that range. Within 1.5 eV of the Fermi level it is lowest (0.31) at the lower end of that range."]}, "run_times": {"this_property": ["Our DFT code, r²SCAN single point with density of states, 2 runs (4 atoms, 500 k-points, 2,601-point k-mesh for the density of states): 26 to 35 s each on 4 vCPUs (Intel Xeon).", "Of these, the runs added for the analysis of the shells (methods run: r²SCAN) used 1.7 vCPU-minutes.", "Of these, the runs added for the analysis of the Fermi level (methods run: r²SCAN) used 2.3 vCPU-minutes.", "A calculation may also rest on runs that weren't added for it."]}}